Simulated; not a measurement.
{"formula": "Ca2Zn3Ga5", "space_group": "P-4m2", "property": "electric field gradients and quadrupole couplings", "method": {"name": "r²SCAN", "program": "dft", "known_error": "In our tests on 74 crystals, 83 quadrupole couplings of various elements lay typically 10% from the measured ones, and within 25% four times in five, though small ones can be far off."}, "notes": ["The gradients are for atoms at rest. Vzz is the tensor's principal value of largest size. A coupling is the size of eQVzz/h, for the isotope's tabulated quadrupole moment Q (Stone, IAEA, INDC(NDS)-0833, 2021). A site's number counts its element's sites in the structure's order."], "caution": "Some of these results are doubtful; see the notes after them.", "values": {"sites": {"Ca": {"Vzz_1e21_V_per_m2": 1.24, "asymmetry": 0.46, "isotope": "43Ca", "quadrupole_coupling_size_MHz": 1.23, "highest_NQR_line_MHz": 0.257}, "Zn1": {"Vzz_1e21_V_per_m2": -2.96, "asymmetry": 0.0, "isotope": "67Zn", "quadrupole_coupling_size_MHz": 8.72, "highest_NQR_line_MHz": 2.62}, "Zn2": {"Vzz_1e21_V_per_m2": -1.9, "asymmetry": 0.31, "isotope": "67Zn", "quadrupole_coupling_size_MHz": 5.61, "highest_NQR_line_MHz": 1.65}, "Ga1": {"Vzz_1e21_V_per_m2": -4.79, "asymmetry": 0.0, "Vzz_axis": "along c", "isotope": "69Ga", "quadrupole_coupling_size_MHz": 19.8, "highest_NQR_line_MHz": 9.9}, "Ga2": {"Vzz_1e21_V_per_m2": -4.79, "asymmetry": 0.0, "Vzz_axis": "along c", "isotope": "69Ga", "quadrupole_coupling_size_MHz": 19.8, "highest_NQR_line_MHz": 9.91}, "Ga3": {"Vzz_1e21_V_per_m2": -4.7, "asymmetry": 0.0, "Vzz_axis": "along c", "isotope": "69Ga", "quadrupole_coupling_size_MHz": 19.4, "highest_NQR_line_MHz": 9.72}, "Ga4": {"Vzz_1e21_V_per_m2": -4.18, "asymmetry": 0.06, "Vzz_axis": "along c (towards a neighbouring Zn)", "isotope": "69Ga", "quadrupole_coupling_size_MHz": 17.3, "highest_NQR_line_MHz": 8.65}}}, "structure": {"cell": {"a": 4.15, "c": 11.032}, "sites": [["Ca", "2g", 0, 0.5, 0.2436], ["Zn", "1a", 0, 0, 0], ["Zn", "2g", 0, 0.5, 0.8658], ["Ga", "1b", 0.5, 0.5, 0], ["Ga", "1c", 0.5, 0.5, 0.5], ["Ga", "1d", 0, 0, 0.5], ["Ga", "2g", 0, 0.5, 0.6437]], "relaxed_in": "r²SCAN", "starting_structure": "a calculated one from the Alexandria database"}, "ground_state": {"method": "r²SCAN", "program": "dft", "energy_above_hull_meV_per_atom": 33, "magnetic_order": "none"}, "notes_on_the_results": {"notes": ["By Löwdin's projections, Ga1's p orbital along the axis of Vzz holds 1.13 electrons, and the two across it 1.05 each on average; Ga2's p orbital along the axis of Vzz holds 0.79 electrons, and the two across it 0.63 each on average; Ga3's p orbital along the axis of Vzz holds 0.79 electrons, and the two across it 0.63 each on average. These counts move charge from anions to cations, so they compare only between sites with like neighbours, and to about 0.03 electron. In our tests an imbalance of under 0.2 electron followed the gradient poorly.", "At Ca, Zn1 and Zn2, a coarser mesh of k-points may change the gradient by up to a quarter, or by 0.04 × 10²¹ V/m² where it is small.", "The remaining notes are on the crystal's structure and ground state.", "Another structure of this formula, one from Alexandria in space group Ibam, lies 24 meV per atom below the crystal."]}, "run_times": {"this_property": ["r²SCAN single point with electric field gradients (10 atoms, 1,960 k-points): 46 s on 16 vCPUs (Intel Xeon).", "r²SCAN single point with electric field gradients (10 atoms, 968 k-points): 70 s on 4 vCPUs (Intel Xeon).", "r²SCAN single point (10 atoms, 432 k-points): 72 s on 4 vCPUs (Intel Xeon).", "Together these used 22 vCPU-minutes."]}}